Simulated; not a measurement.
{"formula": "LaPuS3", "space_group": "Pnma", "property": "Bader charges", "method": {"name": "r²SCAN, with Bader's analysis of the density", "program": "our DFT code", "known_error": "In our tests on over 100 crystals, our DFT code's and VASP's mean charges of an element differed by 0.01 e in the median, and by about 0.3 e at most, in perchlorates, where our DFT code's match a calculation with all the electrons."}, "notes": ["A Bader charge is not an oxidation state: in a salt it's usually smaller, and in an alloy it also counts how the atoms share the space.", "Our own script averages the atoms' charges, and gives any maximum of the density on a bond between two like atoms of a non-metal or metalloid to those atoms.", "The values leave out spin–orbit coupling.", "The remaining notes are on the crystal's structure and ground state.", "A partly filled 5f shell has several states in r²SCAN, and a calculation can end in one that is up to 0.1 eV per atom above the lowest, with another gap and another ranking of the magnetic orders.", "r²SCAN puts the filled 5f levels of plutonium too high and the empty ones too low, so the real gap may be much wider than r²SCAN's.", "The ground state's band edges weren't searched for again with spin–orbit coupling, so its gap with that may be too wide. The ground state's two gaps alone don't show whether spin–orbit coupling has inverted the bands.", "With spin–orbit coupling a gap in r²SCAN is usually too narrow, unless the bands are inverted, so it needn't be nearer the real one than the gap without.", "r²SCAN can choose the wrong magnetic order, or give one to a crystal that really has none."], "caution": "The crystal's structure or ground state is in some doubt; see the notes after the results.", "structure": {"cell": {"a": 7.548, "b": 4.084, "c": 15.669}, "sites": [["La", "4c", 0.1385, 0.25, 0.2023], ["Pu", "4c", 0.2688, 0.25, 0.9571], ["S", "4c", 0.011, 0.25, 0.3935], ["S", "4c", 0.1533, 0.25, 0.7835], ["S", "4c", 0.3747, 0.25, 0.5635]], "relaxed_in": "r²SCAN", "starting_structure": "a calculated one from the Alexandria database"}, "values": {"mean_charges_e": {"La": 1.91, "Pu": 1.84, "S": -1.25}, "mean_basin_volumes_Å3": {"La": 20.4, "Pu": 20.3, "S": 26.7}}, "ground_state": {"method": "r²SCAN", "program": "our DFT code", "energy_above_hull_meV_per_atom": 0, "magnetic_order": "antiferromagnetic"}, "notes_on_the_results": {"notes": ["The remaining notes are on the crystal's structure and ground state.", "The ground state's moments on plutonium are the spins alone, without the orbital moments that spin–orbit coupling brings. The real moments on plutonium, and their order, may be quite different, or they may vanish."]}, "run_times": {"this_property": ["Our DFT code, r²SCAN single point with Bader charges (40 atoms, 40 k-points, spin-polarised): 3.0 min on 16 vCPUs (Intel Xeon)."]}}